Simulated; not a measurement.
{"formula": "Li4MnCr3O8", "space_group": "C2/m", "property": "band gap", "method": {"name": "HSE06, without phonons or spin–orbit coupling", "program": "dft", "known_error": "In our tests on 44 magnetic insulators of 3d metals, HSE06 missed the measured gap, mostly an edge of absorption, by 0.7 eV on average, and was usually too wide."}, "notes": ["Excitations within a partly filled d shell can absorb light far below this gap.", "The remaining notes are on the crystal's structure and ground state.", "r²SCAN+U can choose the wrong magnetic order, or give one to a crystal that really has none."], "caution": "The crystal's structure or ground state is in some doubt; see the notes after the results.", "structure": {"cell": {"a": 10.27, "b": 5.751, "c": 5.821, "beta": 124.77}, "sites": [["Li", "2a", 0, 0, 0], ["Li", "2b", 0, 0.5, 0], ["Li", "4f", 0.25, 0.25, 0.5], ["Mn", "2c", 0, 0, 0.5], ["Cr", "2d", 0, 0.5, 0.5], ["Cr", "4e", 0.25, 0.25, 0], ["O", "4i", 0.2584, 0, 0.7736], ["O", "4i", 0.2622, 0, 0.2505], ["O", "8j", 0.0117, 0.2437, 0.7431]], "relaxed_in": "r²SCAN+U (U = 1.7 eV on Mn and 1 eV on Cr)", "starting_structure": "a calculated one from the Materials Project"}, "values": {"band_gap_eV": 2.99, "gap_type": null, "least_direct_gap_eV": null, "sizes_of_the_largest_moments_within_atomic_spheres_μB": {"Mn": 3.33, "Cr": 2.45}}, "ground_state": {"method": "r²SCAN+U", "program": "dft", "energy_above_hull_meV_per_atom": 16, "band_gap_eV": 1.45, "magnetic_order": "antiferromagnetic"}, "notes_on_the_results": {"notes": ["Whether the gap is direct is left open, since the calculated cell, of 32 atoms, is nearly 8 copies of a smaller one, whose bands it folds together.", "The remaining notes are on the crystal's structure and ground state.", "In its magnetic order, a distortion shifts atoms by up to 0.02 Å, which is averaged out in the structure that is given."]}, "run_times": {"this_property": ["HSE06 single point with band energies (32 atoms, 24 k-points, bands at 6 k-points, spin-polarised): 2.9 min on 16 vCPUs (Intel Xeon)."]}}